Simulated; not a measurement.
{"film": "amorphous Ga–Zn oxide (Ga:Zn = 1:1)", "defect": "one added H", "method": "Plane-wave PAW DFT in VASP 6.6.1, with the potentials In_d, Ga_d_GW, Zn, O and H, at 450 eV, in a periodic amorphous cell of about 72 metal atoms, made self-consistent at the one k-point (¼, ¼, ¼). Each run begins with a rough one in PBEsol, which in a charged cell gives a BRMIX warning, as it starts from neutral atoms. Every run is a single point at a structure that r²SCAN relaxed in our DFT code, in a cell that a learned potential had quenched. A defect's structure is a minimum from a search about one site. It needn't be the lowest there, nor its charge the stable one. The cell has one defect for about 100 O, and a uniform background cancels any charge. Its O are matched to the perfect film's by the least movement, which also names any vacant site, and a distance from the defect is from the nearest of that site and its H. The O K edge is the absorption of X-rays by one O's 1s electron, in the dipole approximation, as the mean of three polarisations. The cell is made self-consistent, without spin, with a whole 1s electron or half of one taken from that O and from the cell, in the meta-GGA r²SCAN or LAK. With that density held, the empty levels are found at four special k-points. A line's energy is its level, plus the cost in total energy of the whole hole in the same functional, plus one constant for each method, which puts crystalline ZnO's highest peak at 537.6 eV, the median of seven published spectra, which span 1.1 eV. Lines are Gaussians, 1 eV wide at half height, and there are no vibrations or excitations of a second electron. Everything is for 528 to 548 eV. The edge is where the cross-section first reaches 0.25 Mb, the mean energy is weighted by it, and a peak is a maximum that stands out by 3% of the highest. An initial-state shift is the depth of r²SCAN's 1s level with no hole, less the mean in the perfect cell. For that, the levels of the half of the atoms that lie furthest from the defect are aligned with the perfect cell's. The O is the hydroxyl's, or at a vacancy the one within 4 Å whose level the vacancy changes most, up or down. It's compared with the O at the same site of the perfect film. A film's spectrum would be the mean over all its O. The initial-state shifts aren't corrected for the charged defect's periodic images or background. In, Ga and Zn count as bonded to O within 2.65, 2.35 and 2.5 Å, and to H within 2.45, 2.2 and 2.25, and H to O within 1.3.", "film's_making": "The film is modelled by 8 cubic, periodic and stoichiometric cells of 162 atoms, with no surface and no hydrogen of their own. A learned potential cooled each from a melt, at 10 K/ps from 1,900 to 700 K, at no pressure. r²SCAN relaxed the cells to zero pressure, though a cube keeps a shear stress of about 1 GPa, and aged them: it put a vacancy (neutral, and +2) or a proton at each O, or a hydride beside each metal atom, relaxed, undid that and relaxed again, and kept any form that was over 0.04 eV lower with no O–O or metal–metal bond. A wider search can still find lower ones. A sputtered or ALD film isn't made so, and its structure may differ.", "known_errors": "At three sites in r²SCAN with a whole hole, a 3×3×3 mesh in place of the four k-points changed the cross-section by 1% on average, and moved the edge and peaks by at most 0.1 eV, though a faint peak can come or go. No larger cell was tried, and no second code has repeated a spectrum.", "lab_check": "Six measured peaks of crystalline β-Ga₂O₃, In₂O₃ and Mg(OH)₂ were compared with our nearest ones. On the scale that we had fixed beforehand, from the highest peaks of ZnO and MgO, r²SCAN's with a whole hole were 1.0 eV off on average, or 30% of the peaks' spacing, which misses our bar of 15%. That matched different peaks of MgO, so after seeing the spectra we set the scale here on ZnO alone. On it the miss is 0.5 eV (15%) with a whole hole in either functional, which is no fresh test. Half a hole does as well on the oxides, but gives no separate first peak in the hydroxide. The heights weren't checked, and we found no measured spectrum of a film like these or of a defect.", "series": "O K edges: added H atoms in amorphous Ga–Zn oxide (Ga:Zn = 1:1)", "cell": {"name": "cell 1, site 138", "atoms_with_no_defect": "Ga36 Zn36 O90", "side_Å": 12.61, "film's_density_g/cm³": 5.17}, "charge": "+1", "hydrogen_is": "a hydroxyl", "atoms_within_4_Å_of_the_defect_or_described_below,_by_their_numbers_in_this_cell,_xyz_in_Å": "H 162: 0.00 0.00 0.00; O 117: 0.70 0.12 -0.66; O 132: -1.22 0.70 1.80; O 113: -1.85 0.96 -1.06; Ga 13: 2.35 0.20 0.20; Ga 18: -0.33 1.35 -1.96; Ga 15: -2.45 1.41 0.63; O 89: -1.43 -2.33 1.42; Ga 31: -1.51 -0.91 2.61; O 136: 2.59 -0.88 1.69; O 100: 2.54 1.90 0.82; O 76: 0.20 3.01 -1.33; O 149: -2.64 -1.80 -1.28; O 147: 0.28 0.49 -3.53; O 85: 0.15 -2.30 -2.77; Ga 20: -3.38 -0.10 -1.54; Ga 0: 1.56 -1.55 3.10; O 95: -0.02 -0.83 3.72; Zn 70: 2.09 3.11 -0.75; O 138: 3.68 -0.35 -1.00; Zn 59: -0.56 2.12 3.21; Zn 56: -0.49 3.90 0.27; Ga 30: -2.93 -2.66 0.30; Ga 17: 0.93 -3.54 -1.60", "O": "atom 117", "is": "a hydroxyl's O", "neighbours_(and_how_many_O_each_metal_has)": "Ga at 1.87 Å (4 O), Ga at 2.06 Å (5 O); H at 0.972 Å", "from_the_defect_Å": 0.97, "in_the_perfect_film": "Ga at 1.81 Å (4 O), Ga at 1.84 Å (4 O), Zn at 2.16 Å (4 O)", "moved_from_there_Å": 0.75, "initial-state_shift_in_r²SCAN_eV": 0.89, "of_which_the_change_from_the_perfect_film_eV": 1.1, "absorption_in_the_perfect_film": {"cross-section_in_Mb_at_every_0.5_eV_from_528_eV": {"r²SCAN, whole hole": "0.00 0.00 0.00 0.00 0.00 0.00 0.02 0.09 0.20 0.36 0.58 0.76 0.84 0.92 0.96 0.86 0.91 1.02 1.08 1.04 0.87 0.69 0.62 0.61 0.57 0.46 0.35 0.31 0.29 0.27 0.32 0.37 0.38 0.41 0.42 0.38 0.38 0.39 0.41 0.40 0.37", "r²SCAN, half a hole": "0.00 0.00 0.00 0.00 0.00 0.01 0.04 0.08 0.17 0.30 0.47 0.62 0.70 0.85 0.90 0.88 0.95 1.04 1.16 1.29 1.22 1.03 0.91 0.87 0.79 0.63 0.51 0.45 0.38 0.38 0.41 0.42 0.46 0.47 0.45 0.45 0.46 0.47 0.47 0.45 0.42", "LAK, whole hole": "0.00 0.00 0.00 0.00 0.00 0.01 0.04 0.11 0.22 0.38 0.58 0.72 0.79 0.90 0.96 0.92 0.97 1.00 1.01 0.94 0.78 0.64 0.59 0.58 0.54 0.44 0.34 0.31 0.28 0.28 0.33 0.37 0.37 0.41 0.41 0.37 0.37 0.39 0.40 0.38 0.36"}, "peaks_in_eV_(and_Mb)": {"r²SCAN, whole hole": "534.8 (0.97), 537.1 (1.08), 544.7 (0.42), 547.1 (0.41)", "r²SCAN, half a hole": "537.6 (1.29), 546.8 (0.47)", "LAK, whole hole": "534.9 (0.96), 536.9 (1.01), 544.7 (0.42), 546.9 (0.40)"}, "edge_eV": {"r²SCAN, whole hole": 532.19, "r²SCAN, half a hole": 532.35, "LAK, whole hole": 532.1}, "mean_energy_eV": {"r²SCAN, whole hole": 538.65, "r²SCAN, half a hole": 539.06, "LAK, whole hole": 538.61}}, "absorption_with_the_defect": {"cross-section_in_Mb_at_every_0.5_eV_from_528_eV": {"r²SCAN, whole hole": "0.00 0.00 0.00 0.00 0.00 0.00 0.00 0.00 0.00 0.01 0.07 0.16 0.27 0.45 0.73 1.05 1.38 1.60 1.56 1.30 1.04 0.91 0.82 0.80 0.79 0.71 0.54 0.45 0.51 0.53 0.45 0.39 0.35 0.31 0.31 0.34 0.37 0.39 0.38 0.38 0.37", "r²SCAN, half a hole": "0.00 0.00 0.00 0.00 0.00 0.00 0.00 0.00 0.00 0.02 0.05 0.10 0.18 0.30 0.41 0.52 0.71 0.91 1.05 1.19 1.36 1.48 1.33 1.22 1.21 1.05 0.80 0.72 0.76 0.74 0.66 0.56 0.47 0.40 0.38 0.43 0.45 0.44 0.43 0.44 0.40", "LAK, whole hole": "0.00 0.00 0.00 0.00 0.00 0.00 0.00 0.00 0.00 0.02 0.09 0.19 0.29 0.48 0.75 1.07 1.42 1.61 1.51 1.23 0.98 0.85 0.78 0.74 0.73 0.68 0.56 0.45 0.49 0.53 0.44 0.39 0.35 0.32 0.31 0.33 0.36 0.38 0.37 0.37 0.36"}, "peaks_in_eV_(and_Mb)": {"r²SCAN, whole hole": "536.7 (1.62), 542.3 (0.54)", "r²SCAN, half a hole": "538.4 (1.48), 546.0 (0.45)", "LAK, whole hole": "536.6 (1.61), 542.3 (0.54)"}, "edge_eV": {"r²SCAN, whole hole": 533.93, "r²SCAN, half a hole": 534.3, "LAK, whole hole": 533.83}, "mean_energy_eV": {"r²SCAN, whole hole": 539.33, "r²SCAN, half a hole": 540.19, "LAK, whole hole": 539.28}}, "change_from_the_perfect_film_eV": {"edge": {"r²SCAN, whole hole": 1.74, "r²SCAN, half a hole": 1.96, "LAK, whole hole": 1.73}, "mean energy": {"r²SCAN, whole hole": 0.68, "r²SCAN, half a hole": 1.13, "LAK, whole hole": 0.67}}, "run_times": ["r²SCAN ground state, with core levels and field gradients, in VASP, 2 runs (162 to 163 atoms): 462 to 800 s each on 16 vCPUs (AMD EPYC, Intel Xeon).", "r²SCAN single point with a core hole, and its absorption at that density, in VASP, 2 runs (162 to 163 atoms): 1,582 to 1,584 s each on 16 vCPUs (AMD EPYC, Intel Xeon).", "r²SCAN single point with half a core hole, and its absorption at that density, in VASP, 2 runs (162 to 163 atoms): 1,285 to 1,642 s each on 16 vCPUs (AMD EPYC, Intel Xeon).", "LAK single point with a core hole, and its absorption at that density, in VASP, 2 runs (162 to 163 atoms): 1,685 to 1,736 s each on 16 vCPUs (AMD EPYC, Intel Xeon).", "LAK ground state, with core levels and field gradients, in VASP, 2 runs (162 to 163 atoms): 606 to 633 s each on 16 vCPUs (AMD EPYC)."]}